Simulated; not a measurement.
{"formula": "EuReO4", "space_group": "Cmcm", "property": "plasma frequency and Fermi velocity", "method": {"name": "r²SCAN", "program": "The DFT code and BoltzTraP2 26.3.1", "known_error": "In our tests on 28 metals, its plasma frequencies missed the measured ones by 13% in the median and were mostly too high, most of all in the magnets Fe and FeSn, at 1.7 and 2.6 times the measured."}, "notes": ["BoltzTraP2 interpolated the bands from 5304 irreducible k-points. The sums over the Fermi surface are at 300 K, without spin–orbit coupling. The plasma frequency is Drude's, unscreened. All electrons are taken to have one mean free path λ, which isn't calculated. Correlations that make electrons heavier are left out.", "These are the figures of the magnetic order that is given, and can change much with that order.", "The remaining notes are on the crystal's structure and ground state.", "r²SCAN puts Eu's filled 4f levels too high, which narrows the gap of a compound of divalent Eu or closes it, and its volume can be 5% too small. It also binds trivalent Eu too weakly, by about 0.6 eV for each Eu atom beyond its usual error, in our test against measurement.", "Without a U, r²SCAN can turn an insulating oxide or halide with moments into a metal.", "r²SCAN can choose the wrong magnetic order in a metal."], "caution": "Some of these results are doubtful; see the notes after them.", "values": {"plasma_frequency_eV": 2.58, "rms_fermi_velocity_1e5_m_per_s": 1.85, "resistivity_times_mean_free_path_1e-16_ohm_m2": 25.3, "lowest_plasma_frequency_eV": 0.18, "highest_plasma_frequency_eV": 3.82, "resistivity_times_mean_free_path_along_best_axis_1e-16_ohm_m2": 14.3, "resistivity_times_mean_free_path_along_worst_axis_1e-16_ohm_m2": null}, "structure": {"cell": {"a": 3.818, "b": 15.177, "c": 5.534}, "sites": [["Eu", "4c", 0, 0.3114, 0.25], ["Re", "4c", 0, 0.084, 0.25], ["O", "4a", 0, 0, 0], ["O", "4c", 0, 0.5863, 0.25], ["O", "8f", 0, 0.1783, 0.0117]], "relaxed_in": "r²SCAN", "starting_structure": "a guess, made by putting other elements into another crystal's structure, and relaxing or resizing it with learned potentials"}, "ground_state": {"method": "r²SCAN", "program": "dft", "energy_above_hull_meV_per_atom": 0, "magnetic_order": "antiferromagnetic", "kind_of_order_is_decided_in_this_method": false}, "notes_on_the_results": {"notes": ["The plasma frequency is 3.82 eV along a, 2.33 along c and 0.18 along b, with a root mean square of 2.58. On their own k-mesh, these sums have 0.99 states per eV and atom at the Fermi level.", "The resistivity times λ is 14.3 × 10⁻¹⁶ Ω m² along a, 20.8 along c and 1800 along b, with a harmonic mean of 25.3. A product of over 999 isn't given as a value, since it is only rough, and the k-mesh's noise can make it far too low.", "A plasma frequency under 0.2 eV may be mostly the k-mesh's noise.", "The remaining notes are on the crystal's structure and ground state.", "Its Eu has a moment of about 6 μB, which marks it as trivalent, or nearly so. The real trivalent ion has no moment in its ground state, since its orbital moment, which is left out here, cancels its spin. r²SCAN also puts its one empty majority-spin 4f level at or just above the Fermi level, which closes any real gap or makes it far too narrow.", "The magnetic order is undecided, since the lowest states are too close to rank with confidence."]}, "run_times": {"this_property": ["r²SCAN single point with band energies, 26 runs (24 atoms, 280 k-points, spin-polarised): from 28 s (bands at 56 k-points) to 2.8 min (bands at 482 k-points) on 16 vCPUs, summing to 39 min.", "BoltzTraP2, band interpolation and Boltzmann transport, 5 runs (24 atoms, 20 bands): from 5 s (56 irreducible k-points) to 39 s (2,065 irreducible k-points) on 4 vCPUs (AMD EPYC), summing to 66 s.", "BoltzTraP2, band interpolation and Boltzmann transport (24 atoms, 20 bands, 5,304 irreducible k-points): 2.3 min on 32 vCPUs (AMD EPYC).", "Together these used 12 vCPU-hours."]}}